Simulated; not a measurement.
{"formula": "CuI", "space_group": "P-3m1", "property": "infrared spectrum", "method": {"name": "r²SCAN+rVV10, from the harmonic vibrations at Γ and the Born charges, with the response to a field in r²SCAN", "program": "dft", "known_error": "In our tests of r²SCAN on 200 measured infrared and Raman lines of 41 crystals, half of the frequencies were within 1.6% and nine in ten within 7%, soft ones worst, but no intensity was compared with a measurement."}, "notes": ["By symmetry, the optical modes are 2A1g + 2Eg, seen in Raman spectra alone; and A2u + Eu, seen in infrared spectra alone.", "Only a few kinds of bond are examined in naming a mode's motion, so it may also stretch others.", "The lines are at their harmonic, transverse frequencies. Stability away from Γ wasn't calculated. Intensities are areas, averaged over directions and for a mole of the formula as it's written. A relative one has the largest as 100, and is null where symmetry forbids the line. Brackets give the direction of the field that is absorbed. Only the main shares of the kinetic energy are given.", "The values leave out spin–orbit coupling.", "The remaining notes are on the crystal's structure and ground state.", "r²SCAN binds monovalent Cu in halides too weakly against divalent Cu and the metal, by 0.3 to 0.5 eV for each Cu atom in our tests against measurement. So it makes the real CuCl, CuBr and CuI unstable, and halides with less Cu too stable.", "r²SCAN+rVV10 puts Cu's and Ag's filled d levels too high, so such a compound's gap is typically 1 to 2 eV too narrow, and can close.", "With spin–orbit coupling a gap in r²SCAN+rVV10 is usually too narrow, so it needn't be nearer the real one than the gap without."], "values": {"infrared_active_lines": 2, "strongest_line_cm-1": 86, "its_intensity_km_per_mol": 45.6, "total_intensity_km_per_mol": 57.2, "highest_polar_longitudinal_frequency_cm-1": 175, "lines": [{"frequency_cm-1": 32, "symmetry": "Eg", "relative_intensity": null, "raman_active": true, "kinetic_energy": "I 68%, Cu 32%"}, {"frequency_cm-1": 86, "symmetry": "Eu (⊥ c)", "relative_intensity": 100, "raman_active": false, "kinetic_energy": "Cu 67%, I 33%", "motion": "stretches Cu–I"}, {"frequency_cm-1": 107, "symmetry": "A1g", "relative_intensity": null, "raman_active": true, "kinetic_energy": "Cu 58%, I 42%"}, {"frequency_cm-1": 117, "symmetry": "Eg", "relative_intensity": null, "raman_active": true, "kinetic_energy": "Cu 68%, I 32%", "motion": "stretches Cu–I"}, {"frequency_cm-1": 157, "symmetry": "A1g", "relative_intensity": null, "raman_active": true, "kinetic_energy": "I 58%, Cu 42%"}, {"frequency_cm-1": 169, "symmetry": "A2u (∥ c)", "relative_intensity": 25, "raman_active": false, "kinetic_energy": "Cu 67%, I 33%", "motion": "stretches Cu–I"}]}, "measured": ["Measured on CuI (zincblende, F-43m): zone-centre LO phonon 18.7 meV (4 K).", "Measured on CuI (phase not stated): zone-centre LO phonon 151 cm⁻¹ (40 K)."], "structure": {"cell": {"a": 4.095, "c": 7.211}, "sites": [["Cu", "2d", "1/3", "2/3", 0.0927], ["I", "2d", "1/3", "2/3", 0.7356]], "relaxed_in": "r²SCAN+rVV10", "starting_structure": "a calculated one from the Open Quantum Materials Database"}, "ground_state": {"method": "r²SCAN+rVV10", "program": "dft", "energy_above_hull_meV_per_atom": 13, "magnetic_order": "none"}, "notes_on_the_results": {"notes": ["The Born charges, as means over directions and each element's atoms, are 0.90 for Cu and −0.90 for I."]}, "run_times": {"this_property": ["r²SCAN+rVV10 finite-difference Γ-point phonons with their ground state (4 atoms, 196 k-points): 16 s on 16 vCPUs (Intel Xeon).", "r²SCAN DFPT permittivity and Born charges with their ground state (4 atoms, 196 k-points, further k-points of its own for the field's response): 31 s on 4 vCPUs (AMD EPYC).", "Together these used 6.3 vCPU-minutes."]}}